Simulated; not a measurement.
{"formula": "PtCu3", "space_group": "Pm-3m", "property": "electron–phonon coupling and superconductivity", "method": {"name": "Harmonic phonons and their coupling to the electrons by linear response in PBEsol, with spin–orbit coupling, and then the isotropic Eliashberg equations, with an assumed μ* of 0.13, the conventional value (arXiv:cond-mat/9604124), which we take at the phonons' root mean square energy", "program": "dft", "known_error": "In our tests on 11 heavy superconductors it gave 0.4 to 3.4 times the measured transition temperatures, and typically 0.8 times."}, "notes": ["The mesh of phonons stands for a supercell 13 Å wide. The electrons' smearing of 0.4 eV, with which the phonons were calculated, can hide a weak charge-density wave. For the sums over the Fermi surface, the phonons and their coupling were interpolated onto a much denser mesh.", "A transition temperature of zero means that none was found down to 0.1 K.", "It's in PBEsol since the DFT code's linear response in r²SCAN doesn't take spin–orbit coupling."], "caution": "Some of these results are doubtful; see the notes after them.", "values": {"electron_phonon_coupling_lambda": 0.17, "lambda_by_the_element_that_moves": {"Pt": 0.06, "Cu": 0.11}, "three_lowest_branches_share_of_lambda_percent": 49, "most_strongly_coupled_share_of_the_zone_that_gives_half_of_lambda_percent": 34, "superconducting_temperature_K": 0.0, "superconducting_temperature_at_other_mu_star_K": {"0.10": 0, "0.16": 0}, "superconducting_temperature_anisotropic_K": 0.0, "sommerfeld_coefficient_with_phonon_enhancement_mJ_per_K2_per_mol_of_formula_units": 6.1, "states_of_both_spins_at_fermi_level_per_eV_per_atom": 0.55, "plasma_energy_eV": 6.3, "root_mean_square_fermi_speed_1e6_m_per_s": 0.58, "coupling_weighted_logarithmic_mean_phonon_energy_meV": 14, "coupling_weighted_root_mean_square_phonon_energy_meV": 18, "lambda_times_mean_square_phonon_energy_meV2": 54, "phonon_energy_below_which_half_of_lambda_lies_meV": 14, "highest_phonon_energy_meV": 32}, "structure": {"cell": {"a": 3.684}, "sites": [["Pt", "1a", 0, 0, 0], ["Cu", "3c", 0, 0.5, 0.5]], "relaxed_in": "r²SCAN", "starting_structure": "a calculated one from the Materials Project"}, "ground_state": {"method": "r²SCAN", "program": "dft", "energy_above_hull_meV_per_atom": 0, "magnetic_order": "none"}, "notes_on_the_results": {"notes": ["The values aren't for the structure given, but for the one to which it relaxes again in PBEsol without spin–orbit coupling, where its volume is 1.4% smaller.", "The density of states is averaged over much less than 0.1 eV, and a mean over that range differs from it.", "With an eighth of the points on the mesh for the Fermi surface, λ comes out within 1%. The density of states on the mesh for the Fermi surface is 4% above the converged one, so λ is probably about as much too high. The figure that is given for the states at the Fermi level is the converged one, and not the mesh's. There were 2 runs, in which the phonons' mesh, the k-points and the Fermi surface's mesh stood for supercells of the following widths. At 13, 38 and 102 Å, the Fermi surface wasn't well resolved, and λ was 0.18. The run at 13, 38 and 140 Å gave this result. The phonons' own mesh wasn't refined."]}, "run_times": {"this_property": ["PBEsol single point (4 atoms, 256 k-points): 3 s on 4 vCPUs (Intel Xeon 6975P-C).", "PBEsol relaxation, 2 runs (4 atoms, 5 steps): 5 s (686 k-points) and 19 s (4,394 k-points) on 4 vCPUs (Intel Xeon).", "PBEsol+SOC DFPT electron–phonon coupling with its ground state, Boltzmann resistivity and Eliashberg equations, 2 runs (4 atoms, 864 k-points, 32-point q-mesh): 18 min (16,384-point fine k- and q-mesh) and 22 min (42,592-point fine k- and q-mesh) on 60 vCPUs (AMD EPYC).", "Together these used 40 vCPU-hours."]}}